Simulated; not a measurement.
{"formula": "UGeSe4", "space_group": "P2/m", "property": "one free layer's structure and bands, and the energy to peel it off the crystal", "method": {"name": "r²SCAN+rVV10, with HSE06 for the gap that is marked so", "program": "dft", "known_error": "In our tests its exfoliation energies lay within the wide scatter of measurements for three crystals and 35% under the one measurement for a fourth, the gaps of 11 monolayers were on average a fifth narrower than tunnelling spectra give on a substrate (which itself narrows them), and the ionisation energies of three dichalcogenides were within 0.15 eV of the usual values on a substrate, so that with the narrow gaps their affinities came out 0.4 to 0.6 eV too large, while wide-gap BN's ionisation energy was 1.5 eV too small. Those tests were all without HSE06."}, "notes": ["X lies along the layer's a, and Y along its b.", "The layer's other figures leave out spin–orbit coupling.", "The shortest contact between the crystal's layers is Se–Se.", "The layer was relaxed with about 14 Å of vacuum between its images, keeping its symmetry, and wasn't tested for distortions or unstable vibrations. Its cell is converged to about 0.3% by its stress, with any steps made between relaxations in fixed cells.", "The space group and the ground state are the bulk crystal's, as are the sizes of the errors in the later notes, though their warnings about the method hold for the layer too.", "The remaining notes are on the crystal's structure and ground state.", "The ground state's two gaps alone don't show whether spin–orbit coupling has inverted the bands.", "With spin–orbit coupling a gap in r²SCAN+rVV10 is usually too narrow, unless the bands are inverted, so it needn't be nearer the real one than the gap without."], "caution": "Some of these results are doubtful; see the notes after them.", "values": {"exfoliation_energy_meV_per_Å2": 17.1, "exfoliation_energy_meV_per_atom": 79, "layer_band_gap_eV": 0.34, "layer_gap_is_direct": false, "layer_least_direct_gap_eV": 0.44, "layer_valence_top_at": "Y", "layer_conduction_bottom_at": "X", "layer_band_gap_hse06_eV": 0.93, "layer_band_gap_with_spin_orbit_eV": 0.1, "layer_ionisation_energy_eV": 5.9, "layer_electron_affinity_eV": 5.56, "layer_magnetic_order": "none", "layer_thickness_between_outermost_nuclei_Å": 2.95, "layer_strain_when_freed_percent": 0.0, "layer_spacing_in_the_crystal_Å": 5.97, "shortest_contact_between_layers_Å": 3.74}, "structure": {"free_layer": {"layer_group_in_its_standard_setting": "p2/m11", "cell": {"a": 4.058, "b": 6.851, "gamma": 90.0}, "columns": ["element", "x", "y", "height_Å"], "atoms": [["U", 0.0, 0.0, 0.0], ["Ge", 0.5, 0.5, 0.0], ["Se", 0.5, 0.8404, -1.475], ["Se", 0.0, 0.3175, -1.443], ["Se", 0.0, 0.6825, 1.443], ["Se", 0.5, 0.1596, 1.475]], "relaxed_in": "r²SCAN+rVV10"}, "bulk_crystal": {"cell": {"a": 5.975, "b": 4.058, "c": 6.851, "beta": 89.93}, "sites": [["U", "1a", 0, 0, 0], ["Ge", "1f", 0, 0.5, 0.5], ["Se", "2m", 0.2425, 0, 0.3179], ["Se", "2n", 0.2462, 0.5, 0.8403]], "relaxed_in": "r²SCAN+rVV10", "starting_structure": "a calculated one from the Alexandria database"}}, "ground_state": {"method": "r²SCAN+rVV10", "program": "dft", "energy_above_hull_meV_per_atom": 214, "magnetic_order": "none"}, "notes_on_the_results": {"notes": ["Where the edges lie is less sure than the gap, since other valleys may come close.", "In HSE06, by the DFT code, at the same positions and without spin–orbit coupling, the layer's gap is 0.93 eV, direct or nearly so. The crystal's gap in HSE06 is 0.81 eV.", "In the DFT code's r²SCAN+rVV10, the layer's gap is 0.10 eV with spin–orbit coupling and 0.34 eV without. The gaps alone don't show whether it has inverted the bands.", "The remaining notes are on the crystal's structure and ground state.", "In r²SCAN+rVV10, a gap as narrow as this crystal's is often half the real one, or less."]}, "run_times": {"this_property": ["r²SCAN+rVV10 single point, 9 runs (6 atoms): from 13 s to 36 s (both of those: 280 k-points) on 4 vCPUs (Intel Xeon), summing to 3.2 min.", "r²SCAN+rVV10 single point (6 atoms, 280 k-points): 8 s on 16 vCPUs (Intel Xeon).", "r²SCAN+rVV10 relaxation in a fixed cell, 3 runs (6 atoms, 40 k-points, cell with vacuum): from 8 s (4 steps) to 45 s (5 steps) on 16 vCPUs (Intel Xeon), summing to 62 s.", "r²SCAN+rVV10 single point with band energies, 2 runs (6 atoms, 40 k-points, bands at 79 k-points, cell with vacuum): 15 to 23 s each on 16 vCPUs (Intel Xeon).", "r²SCAN+rVV10 single point with band energies, 2 runs (6 atoms, 40 k-points, bands at 21 k-points, cell with vacuum): 19 to 20 s each on 4 vCPUs (Intel Xeon).", "HSE06 single point with band energies (6 atoms, 30 k-points, bands at 6 k-points): 2.3 min on 32 vCPUs (Intel Xeon).", "HSE06 single point with band energies (6 atoms, 96 k-points, bands at 6 k-points): 2.5 min on 16 vCPUs (Intel Xeon).", "HSE06 single point (6 atoms, 30 k-points): 1.7 min on 32 vCPUs (Intel Xeon).", "HSE06 single point (6 atoms, 96 k-points): 1.8 min on 16 vCPUs (Intel Xeon).", "r²SCAN+rVV10+SOC single point with band energies, 2 runs (6 atoms, 24 k-points): 19 s (bands at 13 k-points) and 40 s (with a search for the band edges over many further k-points) on 16 vCPUs (Intel Xeon).", "Together these used 4.2 vCPU-hours."]}}